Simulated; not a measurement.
{"material": "amorphous SiO₂/largely crystalline HfO₂ with an oxide layer of 50% Ce and 50% Mg", "family": "dipole layers between amorphous silica and largely crystalline hafnia", "design": {"dopant": "Ce", "codopant": "Mg", "share": 50}, "added_cations_1e14_per_cm2": {"Ce": 3.63, "Mg": 3.63}, "method": "Learned potentials made this structure. NEP89 quenched the two films, and PET-MAD relaxed them, and then, with every mass set to 25 u, melted the middle of the stack at 5000 K, held it at 3200 K for 4.5 ps, cooled it to 1400 K in 9 ps and then to 100 K, and relaxed it. r²SCAN at 500 eV (PAW, Γ point, dipole correction) then relaxed it for up to 12 steps, towards 0.12 eV/Å. Atoms tagged 0 stayed where the potentials put them, and those tagged 2 moved as one body. The undoped stacks' and crystalline oxides' values were calculated beforehand in the DFT code, with the same PAW files. A threshold shift is the vacuum step of a blank, which is the same stack with a layer of HfO₂, less this stack's.", "check_against_measurements": "This method missed its check: for six elements, differences between mean shifts were 0.32 V off, where 0.25 was allowed and predicting no change gives 0.44. That supports a large change's direction, and not its size. The other quantities are unchecked. No measured shift was compared for Ce.", "limits": "There is no silicon channel, gate metal or fixed charge, and the layer was put at the interface by hand. The potentials have no explicit long-range electrostatics. PET-MAD's energies favour large dipoles more than r²SCAN's do, so it probably exaggerates differences between layers. The slab's free faces can set its gap. The melt's height is fixed by an assumed volume for each oxide, which the added thickness mostly repeats.", "note": "This is one small glass. Its step scatters from glass to glass by 0.6 to 1.2 V, depending on the layer, so only the mean of many is a prediction. A state's shares are as the DFT code divides it among the atoms, and another division would give other shares.", "zero_of_the_shifts": "The blank only adds HfO₂ to HfO₂, which should shift nothing, yet its vacuum step lies 0.26 ± 0.05 V from that of the stack with no layer, for an unknown cause. So the zero of these shifts is unsure by about that much, and those from the blank were mostly more negative than the measured ones.", "threshold_shift_of_all_cells_V": {"mean": -0.422, "standard_error": 0.064, "cells": 125, "mean_from_the_stack_with_no_layer": -0.147}, "r2SCAN": {"vacuum_step_hafnia_less_silica_eV": -1.275, "slab_gap_eV": 1.129, "highest_filled_state_shares": {"O": 0.95, "Si": 0.03, "Hf": 0.0, "Mg": 0.01, "Ce": 0.0}, "lowest_empty_state_shares": {"O": 0.04, "Si": 0.0, "Hf": 0.0, "Mg": 0.0, "Ce": 0.96}, "threshold_shift_V": -0.405, "largest_force_left_eV_per_angstrom": 0.103, "dopants": {"Ce": {"effective_coordination_number": 4.64, "oxygen_bond_angstrom": 2.216, "share_of_its_oxygens_on_Si": 0.83, "share_of_its_oxygens_on_Hf": 0.28}, "Mg": {"effective_coordination_number": 3.64, "oxygen_bond_angstrom": 1.996, "share_of_its_oxygens_on_Si": 1.0, "share_of_its_oxygens_on_Hf": 0.15}}, "Si_O_Si_bridges": 36, "oxygens_on_one_Si": 24, "O_O_bonds": 0}, "structure_from_the_learned_potentials": {"cell_angstrom": [10.5, 10.5, 29.0], "elements": "O O Si O O Si O Si Si O O O Si O O O O O O O O O O Si O O O O O Si Si O Si Si O O O O Si O O O O Si Si O Si Si Si O O Si Si O Si O O O Si O O O Si O Si O O Si O O O Si O O Hf O O O Hf O Hf O O O O O O Hf O O Hf O O O O O Hf O Hf O Hf O Hf O Hf Hf O Hf Hf Hf O Hf O O Hf O O Hf O Hf O Hf O O O O O O O O Hf Hf O Hf O O O O Hf O Hf O O O O O O O O O Mg Ce O O Mg O O O Ce Ce O Ce Mg Mg", "tags": "10111001000001111011110001100110010111100010001010000010110100100001101012122121121112211211112112221122221222212121212211221221111211122221121211111111111111111111", "positions_angstrom": [[6.43, 6.902, 11.257], [4.267, 9.809, 8.993], [5.685, 1.285, 12.523], [0.433, 7.849, 16.1], [6.916, 4.388, 12.946], [1.011, 0.326, 6.946], [6.202, 9.382, 7.073], [8.922, 8.47, 13.012], [4.406, 6.244, 7.414], [1.91, 1.123, 5.844], [3.037, 5.492, 7.805], [6.726, 3.792, 5.385], [10.164, 8.204, 6.833], [1.157, 6.548, 10.162], [6.95, 9.437, 14.89], [2.283, 10.409, 13.589], [9.629, 9.712, 13.734], [7.624, 4.59, 7.803], [2.516, 9.802, 10.925], [4.752, 10.466, 12.382], [3.371, 8.186, 12.805], [4.736, 2.606, 12.57], [8.337, 10.475, 8.063], [10.288, 6.881, 9.374], [7.386, 8.302, 9.112], [1.892, 4.038, 9.59], [8.168, 8.921, 11.624], [5.408, 3.419, 7.667], [9.9, 5.67, 8.368], [3.265, 9.737, 12.38], [8.757, 5.339, 15.753], [10.489, 1.35, 7.651], [3.357, 1.663, 6.371], [1.769, 5.176, 10.829], [8.288, 2.269, 6.731], [0.78, 4.742, 12.036], [3.332, 5.184, 11.313], [9.133, 4.022, 16.554], [7.585, 7.776, 10.609], [9.252, 4.658, 5.881], [2.946, 2.609, 7.652], [0.332, 9.541, 6.22], [10.238, 7.474, 12.799], [2.288, 4.052, 7.98], [7.985, 3.82, 6.413], [8.599, 2.178, 9.367], [7.69, 2.652, 10.627], [4.647, 9.438, 7.452], [2.924, 0.093, 9.526], [0.233, 6.815, 6.198], [1.908, 10.267, 8.17], [6.268, 4.406, 8.656], [8.918, 1.454, 7.969], [4.84, 5.424, 6.049], [1.948, 1.068, 14.811], [10.433, 8.205, 8.447], [3.266, 1.556, 10.026], [6.49, 3.701, 10.084], [7.622, 9.087, 7.726], [8.992, 6.82, 10.415], [4.16, 0.255, 6.599], [5.475, 5.844, 8.623], [6.977, 0.477, 15.363], [4.175, 7.852, 7.205], [10.364, 5.351, 6.836], [8.543, 8.26, 6.674], [1.026, 4.237, 6.979], [3.71, 5.948, 15.184], [4.166, 4.552, 15.945], [4.233, 2.712, 5.455], [6.836, 1.465, 11.366], [5.255, 3.833, 6.07], [8.609, 9.642, 18.109], [6.819, 0.7, 23.555], [6.848, 2.495, 19.417], [6.822, 4.2, 23.565], [1.568, 0.698, 23.555], [8.506, 0.965, 15.771], [2.864, 9.441, 23.186], [5.882, 0.708, 16.481], [6.858, 5.961, 19.516], [9.589, 2.448, 21.796], [6.141, 0.585, 19.748], [3.037, 2.706, 17.786], [0.719, 0.393, 15.696], [9.261, 7.7, 23.607], [6.867, 5.947, 21.603], [4.227, 4.308, 18.201], [7.931, 7.349, 13.722], [6.864, 9.45, 21.598], [1.699, 5.981, 19.483], [0.572, 0.72, 19.991], [6.091, 8.596, 17.575], [4.167, 7.33, 15.954], [6.868, 2.457, 21.601], [1.122, 2.319, 14.136], [9.717, 3.849, 18.408], [1.616, 5.944, 21.603], [2.866, 2.444, 23.189], [6.82, 7.701, 23.556], [6.989, 9.235, 19.266], [5.538, 2.686, 17.95], [8.115, 9.447, 23.182], [4.336, 9.443, 21.796], [0.202, 0.698, 22.082], [8.116, 2.446, 23.186], [2.188, 5.896, 14.636], [8.116, 5.947, 23.188], [2.865, 5.942, 23.191], [0.201, 7.697, 22.082], [4.009, 7.694, 23.613], [4.141, 1.018, 17.455], [4.014, 4.193, 23.615], [8.043, 4.339, 19.374], [5.45, 7.695, 22.085], [0.398, 7.725, 19.894], [4.338, 5.945, 21.802], [9.886, 0.645, 17.495], [1.568, 7.694, 23.558], [0.205, 4.198, 22.086], [6.52, 1.365, 13.983], [1.96, 9.618, 19.475], [9.26, 0.695, 23.607], [9.587, 9.448, 21.79], [5.59, 4.232, 19.976], [4.008, 0.689, 23.609], [1.618, 2.454, 21.602], [5.632, 5.937, 17.944], [0.446, 4.099, 20.012], [3.134, 0.825, 19.474], [4.244, 7.673, 18.102], [5.455, 4.197, 22.089], [2.908, 4.261, 19.755], [1.866, 2.417, 19.489], [2.996, 5.998, 17.9], [4.341, 2.447, 21.802], [1.614, 9.445, 21.599], [9.264, 4.195, 23.609], [5.45, 0.695, 22.083], [8.195, 7.453, 19.308], [9.878, 7.798, 18.061], [1.571, 4.197, 23.564], [5.622, 7.722, 19.935], [9.588, 5.947, 21.799], [8.623, 6.767, 16.575], [0.499, 2.327, 17.917], [8.571, 1.948, 18.55], [8.773, 3.408, 11.536], [3.311, 1.259, 15.614], [2.898, 7.767, 19.655], [1.066, 4.341, 13.963], [6.576, 7.513, 15.581], [0.104, 5.818, 18.173], [4.806, 5.902, 13.934], [9.87, 1.0, 14.349], [7.154, 5.213, 15.403], [9.736, 5.18, 14.434], [3.472, 9.545, 17.805], [1.191, 8.135, 14.374], [5.737, 3.82, 14.412], [0.597, 9.538, 18.005], [8.795, 5.363, 12.42], [4.576, 6.653, 12.085], [3.712, 3.144, 10.941]]}, "structure_after_r2SCAN": {"cell_angstrom": [10.5, 10.5, 29.0], "elements": "O O Si O O Si O Si Si O O O Si O O O O O O O O O O Si O O O O O Si Si O Si Si O O O O Si O O O O Si Si O Si Si Si O O Si Si O Si O O O Si O O O Si O Si O O Si O O O Si O O Hf O O O Hf O Hf O O O O O O Hf O O Hf O O O O O Hf O Hf O Hf O Hf O Hf Hf O Hf Hf Hf O Hf O O Hf O O Hf O Hf O Hf O O O O O O O O Hf Hf O Hf O O O O Hf O Hf O O O O O O O O O Mg Ce O O Mg O O O Ce Ce O Ce Mg Mg", "tags": "10111001000001111011110001100110010111100010001010000010110100100001101012122121121112211211112112221122221222212121212211221221111211122221121211111111111111111111", "positions_angstrom": [[6.464, 6.954, 11.261], [4.267, 9.809, 8.993], [5.694, 1.23, 12.448], [0.357, 7.759, 15.838], [6.801, 4.37, 12.62], [1.011, 0.326, 6.946], [6.202, 9.382, 7.073], [9.127, 8.503, 12.845], [4.406, 6.244, 7.414], [1.91, 1.123, 5.844], [3.037, 5.492, 7.805], [6.726, 3.792, 5.385], [10.164, 8.204, 6.833], [1.18, 6.546, 10.119], [7.114, 9.428, 14.613], [2.39, 10.372, 13.483], [9.845, 9.722, 13.571], [7.624, 4.59, 7.803], [2.506, 9.757, 10.876], [4.822, 10.382, 12.269], [3.43, 8.132, 12.69], [4.701, 2.522, 12.512], [8.337, 10.475, 8.063], [10.288, 6.881, 9.374], [7.386, 8.302, 9.112], [1.887, 4.013, 9.576], [8.281, 8.972, 11.524], [5.408, 3.419, 7.667], [9.9, 5.67, 8.368], [3.329, 9.688, 12.28], [8.813, 5.306, 15.562], [10.489, 1.35, 7.651], [3.357, 1.663, 6.371], [1.76, 5.168, 10.789], [8.288, 2.269, 6.731], [0.762, 4.712, 11.964], [3.323, 5.155, 11.275], [8.988, 3.94, 16.341], [7.623, 7.798, 10.597], [9.252, 4.658, 5.881], [2.946, 2.609, 7.652], [0.332, 9.541, 6.22], [10.428, 7.507, 12.601], [2.288, 4.052, 7.98], [7.985, 3.82, 6.413], [8.599, 2.178, 9.367], [7.704, 2.642, 10.629], [4.647, 9.438, 7.452], [2.91, 0.076, 9.503], [0.233, 6.815, 6.198], [1.908, 10.267, 8.17], [6.268, 4.406, 8.656], [8.918, 1.454, 7.969], [4.84, 5.424, 6.049], [2.146, 1.026, 14.719], [10.433, 8.205, 8.447], [3.225, 1.535, 10.012], [6.54, 3.712, 10.072], [7.622, 9.087, 7.726], [8.994, 6.793, 10.411], [4.16, 0.255, 6.599], [5.475, 5.844, 8.623], [7.151, 0.435, 15.203], [4.175, 7.852, 7.205], [10.364, 5.351, 6.836], [8.543, 8.26, 6.674], [1.026, 4.237, 6.979], [3.788, 5.934, 14.983], [4.233, 4.512, 15.7], [4.233, 2.712, 5.455], [6.829, 1.433, 11.293], [5.255, 3.833, 6.07], [8.752, 9.583, 17.88], [6.888, 0.624, 23.228], [6.973, 2.446, 19.097], [6.891, 4.124, 23.238], [1.637, 0.622, 23.228], [8.652, 0.958, 15.572], [2.932, 9.364, 22.859], [6.121, 0.508, 16.404], [6.986, 5.892, 19.207], [9.658, 2.372, 21.469], [6.154, 0.537, 19.365], [3.244, 2.59, 17.558], [0.916, 0.36, 15.592], [9.329, 7.624, 23.28], [6.936, 5.87, 21.276], [4.361, 4.24, 17.924], [8.163, 7.352, 13.548], [6.933, 9.374, 21.271], [1.781, 5.885, 19.17], [0.592, 0.644, 19.53], [6.245, 8.473, 17.271], [4.251, 7.32, 15.726], [6.937, 2.38, 21.274], [1.366, 2.314, 14.057], [9.807, 3.78, 18.115], [1.685, 5.868, 21.276], [2.935, 2.368, 22.862], [6.889, 7.625, 23.229], [7.096, 9.18, 18.959], [5.758, 2.706, 17.555], [8.184, 9.37, 22.854], [4.405, 9.366, 21.469], [0.271, 0.622, 21.754], [8.185, 2.37, 22.858], [2.267, 5.897, 14.465], [8.185, 5.871, 22.861], [2.933, 5.866, 22.864], [0.27, 7.621, 21.755], [4.078, 7.618, 23.286], [4.383, 0.913, 17.321], [4.083, 4.116, 23.288], [8.157, 4.274, 19.135], [5.519, 7.618, 21.758], [0.49, 7.605, 19.604], [4.407, 5.868, 21.475], [10.137, 0.562, 17.451], [1.636, 7.618, 23.231], [0.274, 4.121, 21.759], [6.531, 1.359, 13.9], [2.124, 9.499, 19.197], [9.329, 0.618, 23.279], [9.656, 9.372, 21.463], [5.681, 4.158, 19.651], [4.077, 0.613, 23.282], [1.687, 2.378, 21.275], [5.764, 5.859, 17.622], [0.552, 4.04, 19.702], [3.215, 0.747, 19.266], [4.372, 7.563, 17.869], [5.524, 4.12, 21.762], [3.016, 4.198, 19.464], [1.992, 2.382, 19.177], [3.106, 5.918, 17.608], [4.409, 2.37, 21.475], [1.683, 9.369, 21.272], [9.332, 4.119, 23.282], [5.518, 0.618, 21.756], [8.281, 7.41, 19.068], [9.958, 7.723, 17.805], [1.64, 4.121, 23.236], [5.713, 7.648, 19.614], [9.657, 5.871, 21.472], [8.597, 6.682, 16.426], [0.658, 2.364, 17.582], [8.735, 1.887, 18.362], [8.796, 3.319, 11.601], [3.554, 1.11, 15.468], [3.003, 7.647, 19.394], [1.159, 4.32, 13.863], [6.65, 7.512, 15.31], [0.195, 5.726, 17.837], [4.882, 5.886, 13.748], [10.075, 0.992, 14.251], [7.306, 5.253, 14.927], [9.88, 5.166, 14.327], [3.672, 9.458, 17.631], [1.302, 8.117, 14.201], [5.784, 3.784, 14.211], [0.786, 9.365, 17.731], [8.757, 5.332, 12.396], [4.6, 6.617, 11.931], [3.627, 3.111, 10.931]]}, "run_times": ["melt and quench of 2 cells with the learned potential PET-MAD, 64 runs (164 atoms): 2,116 to 5,305 s each on 4 vCPUs (AMD EPYC, Intel Xeon).", "r²SCAN relaxation, 128 runs (164 atoms): 418 to 20,547 s each on 16 vCPUs (AMD EPYC, Intel Xeon).", "HSE06 single point, 4 runs (164 atoms): 503 to 865 s each on 16 vCPUs (AMD EPYC, Intel Xeon)."]}